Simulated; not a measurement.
{"formula": "Zn(BF4)2", "space_group": "C2/m", "property": "dielectric response", "method": {"name": "r²SCAN perturbation theory for the field, and r²SCAN+rVV10 finite displacements for the vibrations, at 0 K", "program": "dft", "known_error": "In our tests against measurements, in r²SCAN, electronic permittivities of main-group and closed-shell compounds were typically 4% too high (65 crystals), and static ones under 20 were 4% off (85, mostly measured at room temperature)."}, "notes": ["The indices and the reflectance, at normal incidence, hold well below the gap and above the vibrations, and the polarisability is by Clausius and Mossotti's relation. A single permittivity is a mean over directions, and the single index and the reflectance follow from the mean electronic permittivity. The principal indices are listed lowest first, and the birefringence is their spread.", "Tensors have x along a and y in the plane of a and b, and a Born tensor is that of the atom at its site's listed position, with a row for each direction of the field. An element's sites are numbered in the structure's order.", "The listed frequencies are harmonic, at Γ and transverse, with each degenerate set given once. Stability away from Γ wasn't calculated.", "The remaining notes are on the crystal's structure and ground state.", "The gap of a halide in r²SCAN+rVV10 is typically 25 to 35% too narrow, by our tests."], "caution": "The crystal's structure or ground state is in some doubt; see the notes after the results.", "values": {"static_permittivity": 6.03, "electronic_permittivity": 1.92, "ionic_permittivity": 4.11, "refractive_index": 1.39, "principal_refractive_indices": [1.348, 1.393, 1.415], "birefringence": 0.068, "reflectance_below_the_gap": 0.026, "electronic_polarisability_Å3_per_formula_unit": 6.96, "static_permittivity_tensor": [[3.26, 0, -0.21], [0, 10.4, 0], [-0.21, 0, 4.38]], "electronic_permittivity_tensor": [[1.96, 0, -0.03], [0, 1.82, 0], [-0.03, 0, 1.98]], "born_charges_e": [{"site": "Zn", "mean": 2.21, "tensor": [[2.42, 0, -0.18], [0, 1.67, 0], [-0.06, 0, 2.55]]}, {"site": "B", "mean": 2.29, "tensor": [[2.38, 0, -0.01], [0, 1.94, 0], [-0.18, 0, 2.56]]}, {"site": "F1", "mean": -0.95, "tensor": [[-0.64, 0, -0.21], [0, -0.49, 0], [-0.2, 0, -1.71]]}, {"site": "F2", "mean": -0.78, "tensor": [[-1.14, 0, -0.22], [0, -0.58, 0], [-0.18, 0, -0.63]]}, {"site": "F3", "mean": -0.83, "tensor": [[-0.9, 0.14, 0.26], [0.09, -0.85, -0.08], [0.3, -0.15, -0.75]]}], "infrared_active_frequencies_cm-1": [35, 121, 149, 228, 231, 271, 334, 441, 491, 501, 576, 760, 932, 956, 1238], "permittivity_that_each_adds": [2.71, 0.02, 0.15, 0.0, 0.39, 0.27, 0.0, 0.05, 0.02, 0.02, 0.02, 0.02, 0.14, 0.22, 0.1], "other_optical_frequencies_cm-1": [89, 102, 130, 153, 184, 214, 319, 395, 500, 511, 590, 765, 932, 954, 1225], "highest_polar_longitudinal_frequency_cm-1": 1338}, "structure": {"cell": {"a": 9.294, "b": 5.84, "c": 4.668, "beta": 101.31}, "sites": [["Zn", "2a", 0, 0, 0], ["B", "4i", 0.1982, 0, 0.6658], ["F", "4i", 0.1616, 0, 0.3547], ["F", "4i", 0.3445, 0, 0.7566], ["F", "8j", 0.127, 0.1904, 0.7709]], "relaxed_in": "r²SCAN+rVV10", "starting_structure": "a calculated one from the Alexandria database"}, "ground_state": {"method": "r²SCAN+rVV10", "program": "dft", "energy_above_hull_meV_per_atom": 42, "magnetic_order": "none"}, "notes_on_the_results": {"notes": ["Of the 4.11 that the ions add to the mean permittivity, 2.71 comes from the vibration at 35 cm⁻¹ (kinetic energy 57% Zn and 38% F) and 0.39 from that at 231 cm⁻¹ (53% Zn and 46% F). The polar vibrations' mean frequency, weighted by what each adds and taken over inverse squares, is 43 cm⁻¹.", "The lowest optical vibration's kinetic energy is 57% Zn and 38% F, and the highest one's 76% B and 24% F.", "The structure's symmetry forbids piezoelectricity.", "The remaining notes are on the crystal's structure and ground state.", "The crystal lies 42 meV per atom above another structure of this formula, one from our own calculations in space group P-3."]}, "run_times": {"this_property": ["r²SCAN+rVV10 finite-difference Γ-point phonons with their ground state (11 atoms, 72 k-points): 26 s on 16 vCPUs (Intel Xeon).", "r²SCAN DFPT permittivity and Born charges with their ground state (11 atoms, 72 k-points, further k-points of its own for the field's response): 8 s on 16 vCPUs (Intel Xeon).", "Together these used 9.1 vCPU-minutes."]}}